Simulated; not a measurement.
{"formula": "Ga2SbP", "space_group": "I-42d", "property": "orbital make-up of the electronic states", "method": {"name": "r²SCAN, with Löwdin's projections of the states", "program": "our DFT code", "known_error": "In our tests on 61 crystals, our DFT code and VASP agreed within 0.05 eV on a centre and 1 point on a share nine times in ten, but another choice of orbitals often changes a share by 10 to 60% of itself, and typically moves a centre by 0.1 eV, or by 0.3 for an early metal's d and 0.7 for a metal's p."}, "notes": ["Our DFT code projects the states on free atoms' orbitals, made orthogonal by Löwdin's method, and our own script averages over energy, so counts and shares are approximate.", "A shell's centre is the mean energy of the middle 80% of its filled states, over all its element's atoms, and its marks are the means around their 10% and 90% points. Its count includes its share of the bonds, so a formally empty shell has one too.", "Energies are from the valence-band top, and states are counted down to −17 eV. A shell may have gaps between its marks, so its centre is a mean and needn't be a level. Weight in a distant band can pull a mark far out, and the centre too.", "The shares of the highest filled and the lowest empty state are means over any states that are degenerate with them. Those within 0.3 eV can differ, since a flatter band nearby can outweigh that state.", "The rest of the states lies in shells that aren't named, such as most elements' outer s, or in no orbital, as between the atoms.", "These states are calculated without spin–orbit coupling, which would split Sb 5p.", "The remaining notes are on the crystal's structure and ground state.", "The gap in r²SCAN is typically 20 to 30% too narrow, by our tests.", "With spin–orbit coupling a gap in r²SCAN is usually too narrow, so it needn't be nearer the real one than the gap without."], "values": {"filled_shells": {"Ga 4s": {"electrons_per_atom": 1.1, "centre_eV": -7.1, "lower_mark_eV": -11.5, "upper_mark_eV": -3.6}, "Ga 4p": {"electrons_per_atom": 1.9, "centre_eV": null, "lower_mark_eV": null, "upper_mark_eV": -1.2}, "Sb 5s": {"electrons_per_atom": 1.4, "centre_eV": -9.36, "lower_mark_eV": -10.9, "upper_mark_eV": -5.1}, "Sb 5p": {"electrons_per_atom": 3.4, "centre_eV": -2.68, "lower_mark_eV": -6.5, "upper_mark_eV": -0.8}, "P 3p": {"electrons_per_atom": 3.7, "centre_eV": -3.57, "lower_mark_eV": -6.7, "upper_mark_eV": -1.3}}, "shares_within_0.3_eV_of_the_valence_band_top_percent": {"Sb 5p": 44, "P 3p": 33, "Ga 4p": 20, "Ga 4s": 1, "the rest": 2}, "shares_within_0.3_eV_of_the_conduction_band_bottom_percent": {"Ga 4s": 29, "Ga 4p": 27, "Sb 5p": 11, "Sb 5s": 9, "P 3p": 9, "the rest": 14}, "shares_of_the_highest_filled_state_percent": {"Sb 5p": 45, "P 3p": 33, "Ga 4p": 20, "the rest": 2}, "shares_of_the_lowest_empty_state_percent": {"Ga 4s": 38, "Ga 4p": 21, "Sb 5s": 12, "Sb 5p": 6, "P 3p": 5, "the rest": 18}}, "structure": {"cell": {"a": 5.795, "c": 11.494}, "sites": [["Ga", "8d", 0.2872, 0.25, 0.125], ["Sb", "4a", 0, 0, 0], ["P", "4b", 0, 0, 0.5]], "relaxed_in": "r²SCAN", "starting_structure": "a calculated one from the Alexandria database"}, "ground_state": {"method": "r²SCAN", "program": "our DFT code", "energy_above_hull_meV_per_atom": 37, "magnetic_order": "none"}, "notes_on_the_results": {"notes": ["Part of Ga 4p lies far down, among the s bands, which pull its lower mark down to −10.8 eV, and can pull its centre too, which comes out at −4.29 eV, so neither is given as a value."]}, "run_times": {"this_property": ["Our DFT code, r²SCAN single point with density of states (8 atoms, 5×5×5 k-mesh, 11×11×11 k-mesh for the density of states): 13 s on 16 vCPUs (AMD EPYC)."]}}